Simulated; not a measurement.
{"formula": "SrMgIrO6", "space_group": "P312", "property": "a calculation that gave no result", "of": {"calculation": "magnetocrystalline anisotropy", "settings": {"functional": "r2SCAN", "self-consistent": false}}, "method": {"name": "magnetocrystalline anisotropy, for the crystal as relaxed in r²SCAN", "program": "dft"}, "notes": ["The remaining notes are on the crystal's structure and ground state.", "Without a U, r²SCAN can turn an insulating oxide or halide with moments into a metal.", "The magnetic orders were compared without spin–orbit coupling, which is strong on Ir, and can change which is lowest.", "r²SCAN can give a metal moments that are too large, or that the real one lacks, and can choose the wrong order."], "caution": "The crystal's structure or ground state is in some doubt; see the notes after the results.", "structure": {"cell": {"a": 5.207, "c": 5.3}, "sites": [["Sr", "1a", 0, 0, 0], ["Mg", "1d", "1/3", "2/3", 0.5], ["Ir", "1f", "2/3", "1/3", 0.5], ["O", "6l", 0.387, 0.0261, 0.7005]], "relaxed_in": "r²SCAN", "starting_structure": "a calculated one from the Alexandria database"}, "ground_state": {"method": "r²SCAN", "program": "dft", "energy_above_hull_meV_per_atom": 167, "magnetic_order": "ferromagnetic", "kind_of_order_is_decided_in_this_method": false}, "notes_on_the_results": {"notes": ["The anisotropy is not settled, since the spins' response to spin–orbit coupling could not be solved.", "The remaining notes are on the crystal's structure and ground state.", "The magnetic order is undecided, since the lowest states are too close to rank with confidence.", "The Ir ions lie on a symmetry axis and, by a rough count from the net moment, may have their d level partly filled. Uniform strains that split it led to no clearly lower state, but no run started from a Jahn–Teller distortion that alternates from ion to ion. So r²SCAN could have missed a gap that needs such a distortion, or an order of the orbitals or charges.", "Spin–orbit coupling takes the ground state's density of states at the Fermi level from 0.30 to 0.40 per eV per atom."]}, "run_times": {"this_calculation": ["r²SCAN single point with force-theorem magnetic anisotropy, stopped by an error (9 atoms, 7×7×7 k-mesh, spin-polarised): 17 s on 16 vCPUs (AMD EPYC)."]}}